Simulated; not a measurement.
{"formula": "NiZr6Cl15", "space_group": "Im-3m", "property": "Bader charges", "method": {"name": "r²SCAN, with Bader's analysis of the density", "program": "our DFT code", "known_error": "In our tests on over 100 crystals, our DFT code's and VASP's mean charges of an element differed by 0.01 e in the median, and by about 0.3 e at most, in perchlorates, where our DFT code's match a calculation with all the electrons."}, "notes": ["A Bader charge is not an oxidation state: in a salt it's usually smaller, and in an alloy it also counts how the atoms share the space.", "Our own script averages the atoms' charges, and gives any maximum of the density on a bond between two like atoms of a non-metal or metalloid to those atoms.", "Electrons between the atoms, as in an electride, count as an atom's unless the density has a maximum there.", "The remaining notes are on the crystal's structure and ground state.", "Without a U, r²SCAN can turn an insulating oxide or halide with moments into a metal.", "r²SCAN can give a metal moments that are too large, or that the real one lacks, and can choose the wrong order."], "caution": "The crystal's structure or ground state is in some doubt; see the notes after the results.", "structure": {"cell": {"a": 10.272}, "sites": [["Ni", "2a", 0, 0, 0], ["Zr", "12e", 0.2416, 0, 0], ["Cl", "6b", 0, 0.5, 0.5], ["Cl", "24h", 0, 0.2476, 0.2476]], "relaxed_in": "r²SCAN", "starting_structure": "a calculated one from the Materials Project"}, "values": {"mean_charges_e": {"Ni": -2.17, "Zr": 2.06, "Cl": -0.68}, "mean_basin_volumes_Å3": {"Ni": 21.4, "Zr": 13.2, "Cl": 29.4}}, "ground_state": {"method": "r²SCAN", "program": "our DFT code", "energy_above_hull_meV_per_atom": 0, "magnetic_order": "ferromagnetic", "kind_of_order_is_decided_in_this_method": false}, "notes_on_the_results": {"notes": ["The remaining notes are on the crystal's structure and ground state.", "The magnetic order is undecided, since the lowest states are too close to rank with confidence.", "The ground state's Fermi level lies about 0.2 eV above a gap of about 0.9 eV, with 1 electron between them for every 22 atoms."]}, "run_times": {"this_property": ["Our DFT code, r²SCAN single point with Bader charges (22 atoms, 6×6×6 k-mesh, spin-polarised): 39 s on 16 vCPUs (AMD EPYC)."]}}